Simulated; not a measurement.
{"formula": "Ga2TeSe2", "space_group": "I4_1md", "property": "point defect", "of": {"defect": "Se on Ga's site"}, "method": {"name": "r²SCAN+rVV10 supercell at one k-point, searched from several starting structures in PBEsol, corrected for its size, and set against HSE06's band edges", "program": "VASP 6.6.1, with our DFT code for the band edges and the permittivity, and pydefect 0.10.1 for the correction", "known_error": "This sort of defect wasn't checked systematically, but donors' levels deeper than 0.1 eV were 0.4 eV from measured ones on average, and anion vacancies' 0.6 eV, and localised holes were up to 0.8 eV too deep; formation energies were 0.5 eV off for Schottky and Frenkel pairs, nearly all in halides, and a like calculation of neutral oxygen vacancies was 0.8 eV off."}, "notes": ["Charges from +3 to −3 were calculated, in a supercell of 50 atoms whose images lie 10.7 Å apart. There, at one mean-value k-point, away from Γ, VASP relaxed 29 defect structures with PBEsol, and then, with r²SCAN+rVV10, the best at each charge that the defect held. A relaxation stops, often at its first step in the second functional, once it is predicted to gain under 4 meV more in the first or 8 meV in the second, and that gain is counted. One that runs out of steps may have up to 50 meV left. The size correction (after Kumagai and Oba) uses a static permittivity of 7.8 to 9.5 by axis.", "The remaining notes are on the crystal's structure and ground state.", "The gap in r²SCAN+rVV10 is typically 20 to 30% too narrow, by our tests.", "With spin–orbit coupling a gap in r²SCAN+rVV10 is usually too narrow, so it needn't be nearer the real one than the gap without."], "caution": "Some of these results are doubtful; see the notes after them.", "values": {"host_band_gap_eV": 2.52, "stable_charges": [0, -1, -2, -3], "further_charges_may_be_stable": true, "transition_levels": [{"charges": "0/-1", "above_valence_band_eV": 0.95, "below_conduction_band_eV": 1.57, "kind": "hole localised at the defect"}, {"charges": "-1/-2", "above_valence_band_eV": 1.68, "below_conduction_band_eV": 0.84}, {"charges": "-2/-3", "above_valence_band_eV": 1.82, "below_conduction_band_eV": 0.7}], "formation_energy_with_fermi_level_at_valence_band_top_eV": {"0": 2.28, "-1": 3.23, "-2": 4.91, "-3": 6.73}, "formation_energy_with_fermi_level_in_mid_gap_eV": 1.97, "growth_for_these_energies": {"favours_the_defect": "most", "chemical_potentials_from_elements_at_0_K_eV": {"Se": -0.47, "Ga": -1.03}, "in_equilibrium_with": ["elemental Te", "solid Ga₂Se₃ from the Materials Project"]}, "opposite_growth": {"chemical_potentials_from_elements_at_0_K_eV": {"Se": -0.81, "Ga": -0.54}, "in_equilibrium_with": ["solid GaSe from the Materials Project", "solid GaTe from the Materials Project"], "adds_to_formation_energy_eV": 0.83}, "unpaired_electrons": {"0": 1, "-1": 0, "-2": 1, "-3": 0}, "capture_of_a_carrier": {"charge_before": 0, "captures": "electron", "zero_phonon_line_eV": 1.57, "relaxation_energy_eV": 0.48, "mean_phonon_energy_meV": 19, "huang_rhys_factor": 25.9, "classical_barrier_to_nonradiative_capture_eV": 0.61, "emission_peak_if_radiative_eV": 1.09, "emission_width_at_300_K_eV": 0.38}}, "structure": {"cell": {"a": 7.279, "c": 10.672}, "sites": [["Ga", "8b", 0, 0.2252, 0], ["Te", "4a", 0, 0, 0.5994], ["Se", "8b", 0, 0.2497, 0.2256]], "relaxed_in": "r²SCAN+rVV10", "starting_structure": "a calculated one from the Materials Project"}, "ground_state": {"method": "r²SCAN+rVV10", "program": "our DFT code", "energy_above_hull_meV_per_atom": 0, "magnetic_order": "none"}, "notes_on_the_results": {"notes": ["Aligned by the mean electrostatic potential, HSE06's valence-band top lies 0.24 eV below r²SCAN+rVV10's, and its conduction-band bottom 0.27 eV above r²SCAN+rVV10's, whose gap is 2.01 eV with the supercell's settings. These values leave out spin–orbit coupling, which narrows the ground state's gap by 0.17 eV. Unless it is said below, a deep level stays put while those edges move, so its depth changes by that edge's shift.", "At the level (0/−1) the hole is localised on a pair of Se that were 3.63 Å apart. Its energy is taken from the orbital that it empties, in the distorted cell with that orbital filled, since r²SCAN would spread it out, and moves with the valence-band top from r²SCAN to HSE06. It isn't known whether the defect can turn positive, since no starting structure put a second hole into the first one's distortion.", "At a charge of −1, it has 1 Se at 2.47 Å, 1 Te at 2.60 Å and 1 Ga at 2.95 Å, where Ga had 3 Se at 2.41 to 2.46 Å and 1 Te at 2.57 Å (of which 2 Se are now 3.04 to 3.63 Å away), and lies 1.1 Å off the site, and one Te atom has moved 0.8 Å away from the defect's site. At a charge of −2, with one unpaired electron and 68% of the atoms' spin on two Se, it has 1 Te at 2.54 Å, 1 Ga at 2.62 Å and 1 Se at 3.09 Å, where Ga had 3 Se at 2.41 to 2.46 Å and 1 Te at 2.57 Å (of which 2 Se are now 3.23 to 3.59 Å away), and lies 1.2 Å off the site, and one Te atom has moved 0.9 Å away from the defect's site. At a charge of −3, it has 2 Ga at 2.53 to 2.57 Å and 1 Te at 2.59 Å, where Ga had 3 Se at 2.41 to 2.46 Å and 1 Te at 2.57 Å (of which 3 Se are now 3.39 to 3.73 Å away), and lies 1.3 Å off the site, and one Te atom has moved 1.2 Å away from the defect's site. At a charge of 0 the defect has the localised hole. It is shared by two Se, which close from 3.63 to 3.09 Å and hold 44% and 29% of its orbital.", "At a charge of 0 the defect can capture an electron from the conduction-band bottom, which frees 1.57 eV. The atoms then move, by 6.9 amu^½ Å in mass-weighted distance, and give 0.48 eV to phonons, so the emission peaks at 1.09 eV. Of that relaxation, 0.08 eV is the correction for the cell's size, mostly for the ions' polarisation beyond it. The motion and its forces are only those within the cell. By the forces that set off that motion, the phonons' mean energy is 19 meV, and so the Huang–Rhys factor is 26. That makes the band 0.22 eV wide at half its height in the cold, and 0.38 eV at 300 K. The two states' parabolas cross 0.61 eV up, which is the classical barrier to capture without light. Any error in HSE06's gap passes into these energies. Stiff modes rule the phonons' mean energy, so the Huang–Rhys factor is a lower bound. In our tests in GaN, this method's emission peaks were 0.15 to 0.9 eV too low.", "At a charge of +3 at least one starting structure didn't settle, or rearranged the whole cell, and is left out. At a charge of +1, r²SCAN+rVV10's own state would be stable. It is left out, since this method can't put a further hole's energy on the same footing as the trapped first one's, so the defect may well turn positive.", "These further numbers aren't settled. States at a charge of +2 and +1 aren't counted, since this method can't put a further, loosely held hole on the same footing as the trapped first one. If they are counted, then by r²SCAN+rVV10's own states, at +3, +2, +1, 0, −1, −2 and −3, without the trapped one, (+2/+1) lies 0.06 eV above the valence-band top, and (+1/0) lies 0.45 eV above the valence-band top.", "With the Fermi level less than 0.28 eV below the conduction-band bottom its energy is below zero, so it would form until it had pushed the Fermi level back.", "The charge −2 is stable by only 0.07 eV, which is within this method's error, so it may not be stable at all. Only the nearest neighbours are listed, so longer bonds may be left out. HSE06 often makes so wide a gap too narrow, by a few tenths of an eV or, in the widest, by over 2 eV, so levels may lie further from one edge or both than is given, and one just inside the true gap may be missed. The edges' error also passes into the formation energies of charged states, and of those with a shallow or localised carrier."]}, "run_times": {"this_property": ["Our DFT code, r²SCAN single point, 2 runs (10 atoms): 11 s (75 k-points) and 16 s (5×5×5 k-mesh) on 4 vCPUs (Intel Xeon 6975P-C).", "Our DFT code, r²SCAN single point with band energies, 3 runs (10 atoms, 75 k-points): from 13 s (bands at 4 k-points) to 23 s (bands at 43 k-points) on 4 vCPUs, summing to 56 s.", "Our DFT code, HSE06 single point with band energies (10 atoms, 75 k-points, bands at 1 k-point): 83 s on 16 vCPUs (AMD EPYC).", "Our DFT code, r²SCAN DFPT Γ-point phonons, permittivity and Born charges with their ground state (10 atoms, 75 k-points, further k-points of its own for the field's response): 49 s on 16 vCPUs (AMD EPYC).", "pydefect, finite-size charge corrections, 38 runs: 2 to 3 s each on 4 vCPUs, summing to 90 s.", "Its runs, timed or not, include those on the perfect crystal, and any on an element, but not those behind its hull of competing phases."]}}